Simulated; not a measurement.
{"formula": "La5Zn", "space_group": "P4/mmm", "property": "magnetic moments under pressure", "method": {"name": "r²SCAN, from cells of slightly less and more volume with the shape and atoms relaxed, at 0 K", "program": "our DFT code", "known_error": "In our tests of r²SCAN on three strongly magnetic metals, the net moment's fall with pressure was within 12% of the measured one in two of them, but three times too small in YFe₂, and in 29 crystals whose d ln m/d ln V was 1 or more, another meta-GGA found no magnetic order in half, and typically differed by a factor of two in the rest."}, "notes": ["The remaining notes are on the crystal's structure and ground state.", "r²SCAN can give a metal moments that are too large, or that the real one lacks, and can choose the wrong order."], "structure": {"cell": {"a": 3.808, "c": 14.276}, "sites": [["La", "1a", 0, 0, 0], ["La", "2g", 0, 0, 0.3732], ["La", "2h", 0.5, 0.5, 0.1845], ["Zn", "1d", 0.5, 0.5, 0.5]], "relaxed_in": "r²SCAN", "starting_structure": "a calculated one from the Alexandria database"}, "values": {"log_moment_slope_with_log_volume": 1.75, "hydrostatic_bulk_modulus_GPa": 28.9}, "ground_state": {"method": "r²SCAN", "program": "our DFT code", "energy_above_hull_meV_per_atom": 0, "magnetic_order": "antiferromagnetic"}, "repeats": [{"of": "a calculation under pressure", "report": ["This is VASP's calculation of the response to pressure, in r²SCAN, after the crystal was relaxed again.", "Under pressure: with 2% less and more volume (steps of 0.02 in ln V), and the shape and atoms relaxed, in the same magnetic order, the pressure changes by +0.60 and −0.56 GPa, which is a bulk modulus of 29.0 GPa.", "The integral of the spin density's size, which is 0.60 μB per atom, changes by −3.62% when squeezed and by +3.19% when stretched, so d ln m/d ln V is 1.70.", "To allow for noise, this repeat takes a kink 1.5 times as large as a first run would. It may leave a strained cell's shape less fully relaxed."], "run_times": {"this_calculation": ["The learned potential PET-OMat, finite-difference Hessian to precondition DFT's relaxation, 5 runs (6 atoms): 8 to 10 s each on 4 vCPUs, summing to 45 s."]}}], "notes_on_the_results": {"notes": ["With 2% less and more volume (steps of 0.02 in ln V), and the shape and atoms relaxed, in the same magnetic order, the pressure changes by +0.59 and −0.57 GPa, which is a bulk modulus of 28.9 GPa. Each 1% of volume changes a by 0.34% and c by 0.33%.", "The integral of the spin density's size, which is 0.60 μB per atom, changes by −3.77% when squeezed and by +3.23% when stretched, so d ln m/d ln V is 1.75."]}, "run_times": {"this_property": ["Our DFT code, r²SCAN relaxation in a fixed cell, 7 runs (6 atoms, 486 k-points, spin-polarised): from 35 s to 90 s (both of those: 3 steps) on 16 vCPUs, summing to 7.3 min."]}}